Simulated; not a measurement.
{"formula": "Ba3Dy2P4S16", "space_group": "Pbcn", "property": "relaxed structure and ground state", "method": {"name": "vdW-DF-cx", "program": "VASP 6.6.1", "in_general": "The crystal is relaxed with density functional theory in VASP, a plane-wave PAW code, using vdW-DF-cx, a nonlocal van der Waals functional, with spin. DFT starts from a learned potential's guess (PET-MAD or PET-OMat) where that lies near the starting structure, and from the starting structure too where the guess goes far. A few collinear magnetic orders are tried wherever a moment survives, and the relaxation keeps the starting symmetry unless such an order lowers it. All this is at 0 K, for perfectly ordered crystals, without zero-point energy, spin–orbit coupling or a Hubbard U. VASP gives the energies, forces and stresses, and our own optimiser moves the atoms and the cell, with the stress corrected for the finite cutoff.", "caveats": ["Holding 4f in the core can leave false steps in formation energy against La and Lu, which keep it in the valence. We haven't measured them in vdW-DF-cx. A frozen 4f shell overstates the lanthanides' contraction. In our r²SCAN tests against measured cells, insulators' volumes were typically 2% too large with Pr or Nd and 1 to 2% too small with Dy to Tm, against 0.5% too large with Y, La or Lu.", "Our PAW files hold the 4f electrons of Dy in the core, as those of a trivalent ion, so its 4f moments and levels are left out unless a method treats that shell by name."]}, "notes": ["Dy is calculated as trivalent, with its 4f electrons held in the core, so their moment and levels are left out.", "Holding 4f in the core can leave false steps in formation energy against La and Lu, which keep it in the valence. We haven't measured them in vdW-DF-cx. A frozen 4f shell overstates the lanthanides' contraction. In our r²SCAN tests against measured cells, insulators' volumes were typically 2% too large with Pr or Nd and 1 to 2% too small with Dy to Tm, against 0.5% too large with Y, La or Lu."], "values": {"volume_Å3_per_atom": 24.13, "density_g_per_cm3": 3.78, "formation_energy_eV_per_atom": -1.253, "band_gap_eV": 2.25, "least_direct_gap_eV": 2.26, "magnetic_order_without_4f_moments": "none"}, "structure": {"cell": {"a": 18.926, "b": 10.178, "c": 12.525}, "sites": [["Ba", "4c", 0, 0.1186, 0.25], ["Ba", "8d", 0.2283, 0.2145, 0.6133], ["Dy", "8d", 0.0738, 0.3712, 0.8877], ["P", "8d", 0.1033, 0.4955, 0.1396], ["P", "8d", 0.1308, 0.0578, 0.9536], ["S", "8d", 0.0147, 0.3864, 0.0992], ["S", "8d", 0.03, 0.1177, 0.9157], ["S", "8d", 0.0689, 0.3158, 0.6691], ["S", "8d", 0.1466, 0.066, 0.1177], ["S", "8d", 0.1499, 0.1245, 0.3956], ["S", "8d", 0.1538, 0.4335, 0.2719], ["S", "8d", 0.1704, 0.4946, 0.5126], ["S", "8d", 0.1935, 0.2061, 0.8878]], "relaxed_in": "vdW-DF-cx", "starting_structure": "a measured one from the Crystallography Open Database", "before_relaxation": {"space_group": "Pbcn", "cell": {"a": 19.112, "b": 10.265, "c": 12.602}, "sites": [["Ba", "4c", 0, 0.1194, 0.25], ["Ba", "8d", 0.2277, 0.2107, 0.6114], ["Dy", "8d", 0.0734, 0.3718, 0.887], ["P", "8d", 0.1025, 0.495, 0.1398], ["P", "8d", 0.1312, 0.0615, 0.9513], ["S", "8d", 0.0157, 0.3867, 0.0996], ["S", "8d", 0.0315, 0.1185, 0.9146], ["S", "8d", 0.0692, 0.3189, 0.6683], ["S", "8d", 0.1469, 0.0691, 0.1131], ["S", "8d", 0.1502, 0.1175, 0.3944], ["S", "8d", 0.1525, 0.433, 0.2695], ["S", "8d", 0.1681, 0.4938, 0.514], ["S", "8d", 0.1925, 0.207, 0.8854]]}}, "measured": ["The calculation began from the structure of COD 4000670 (Klawitter et al., Chemistry of Materials, 2005, doi:10.1021/cm051860n)."], "notes_on_the_results": {"notes": ["Relaxed Ba₃Dy₂P₄S₁₆: space group Pbcn, 100 atoms in the primitive cell, 24.13 Å³ per atom, 3.78 g/cm³", "Neighbours: Ba1 has 8 S at 3.23 to 3.37 Å [distorted BaS₈ cube]. Ba2 has 9 S at 3.21 to 3.50 Å. Dy has 8 S at 2.73 to 2.99 Å. P1 and P2 have 4 S at 2.01 to 2.09 Å. S1 and S3 have 1 P at 2.06 to 2.07 Å, 2 Dy at 2.80 to 2.99 Å and 1 Ba at 3.26 to 3.33 Å. S2 and S6 have 1 P at 2.01 to 2.06 Å, 1 Dy at 2.73 to 2.89 Å and 1 Ba at 3.23 to 3.35 Å. S4 has 1 P at 2.08 Å and 3 Ba (1 at 3.25, 1 at 3.26 and 1 at 3.28 Å). S5 has 1 P at 2.02 Å and 2 Ba at 3.24 and 3.37 Å. S7 and S8 have 1 P at 2.04 to 2.09 Å, 1 Dy at 2.77 to 2.82 Å and 2 Ba at 3.21 to 3.50 Å. The shortest Ba–P distance is 3.80 Å.", "Formation energy: −1.253 eV per atom, from bcc Ba (space group Im-3m), hcp Dy (space group P6_3/mmc), black P (space group Cmce; measured enthalpies usually start from red P or else from white P, which lies higher) and orthorhombic S₈ (space group Fddd).", "Magnetism: no moments survive from a start with parallel spins. Dy's 4f moment is left out, since its 4f electrons are held in the core.", "Band gap (vdW-DF-cx): 2.25 eV, indirect, from Γ to a point near k = (0.02, 0.26, 0.25). At their nearest, the two edges' k-points lie 0.20 Å⁻¹ apart. The least direct gap is 2.26 eV, at a point near k = (0, 0, 0.17). Here k is in the reciprocal axes of the conventional cell."]}, "run_times": {"this_calculation": ["The learned potential PET-OMat, first guess at the structure, which DFT may not use (100 atoms): 16 s on 4 vCPUs (AMD EPYC).", "VASP, vdW-DF-cx single point, 2 runs (100 atoms): 18 min (4 k-points, spin-polarised, light settings) and 29 min (12 k-points) on 32 vCPUs (AMD EPYC).", "The learned potential PET-OMat, finite-difference Hessian to precondition DFT's relaxation (100 atoms): 24 s on 4 vCPUs (AMD EPYC).", "VASP, vdW-DF-cx relaxation (100 atoms, 4 k-points, 5 steps): 58 min on 32 vCPUs (AMD EPYC).", "VASP, vdW-DF-cx single point with band energies (100 atoms, 4 k-points, bands at 65 k-points): 3.1 h on 32 vCPUs (Intel Xeon).", "Together these used 155 vCPU-hours."]}}